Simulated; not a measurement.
{"formula": "Sr2Au4GaGe3", "space_group": "P-4m2", "property": "Bader charges", "method": {"name": "r²SCAN, with Bader's analysis of the density", "program": "our DFT code", "known_error": "In our tests on over 100 crystals, our DFT code's and VASP's mean charges of an element differed by 0.01 e in the median, and by about 0.3 e at most, in perchlorates, where our DFT code's match a calculation with all the electrons."}, "notes": ["Sites are numbered by element in the order of the structure's list, and are given only where an element's atoms differ by 0.05 e or more.", "A Bader charge is not an oxidation state: in a salt it's usually smaller, and in an alloy it also counts how the atoms share the space.", "Our own script averages the atoms' charges, and gives any maximum of the density on a bond between two like atoms of a non-metal or metalloid to those atoms.", "Electrons between the atoms, as in an electride, count as an atom's unless the density has a maximum there.", "The values leave out spin–orbit coupling."], "values": {"mean_charges_e": {"Sr": 1.44, "Au": -0.89, "Ga": 0.39, "Ge": 0.09}, "charges_of_unlike_sites_e": {"Au1": -0.69, "Au2": -0.69, "Au3": -1.09}, "mean_basin_volumes_Å3": {"Sr": 18.8, "Au": 25.5, "Ga": 17.0, "Ge": 19.1}}, "structure": {"cell": {"a": 4.483, "c": 10.644}, "sites": [["Sr", "2g", 0, 0.5, 0.2456], ["Au", "1a", 0, 0, 0], ["Au", "1b", 0.5, 0.5, 0], ["Au", "2g", 0, 0.5, 0.6284], ["Ga", "1c", 0.5, 0.5, 0.5], ["Ge", "1d", 0, 0, 0.5], ["Ge", "2g", 0, 0.5, 0.8684]], "relaxed_in": "r²SCAN", "starting_structure": "a calculated one from the Alexandria database"}, "ground_state": {"method": "r²SCAN", "program": "our DFT code", "energy_above_hull_meV_per_atom": 1, "magnetic_order": "none"}, "run_times": {"this_property": ["Our DFT code, r²SCAN single point with Bader charges (10 atoms, 384 k-points): 39 s on 4 vCPUs (AMD EPYC)."]}}